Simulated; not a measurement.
{"formula": "MgCrO4", "space_group": "Cmcm", "property": "point defect", "of": {"defect": "P on Cr's site"}, "method": {"name": "r²SCAN supercell at one k-point, searched from several starting structures in PBEsol, corrected for its size, and set against HSE06's band edges", "program": "VASP 6.6.1, with our DFT code for the band edges and the permittivity, and pydefect 0.10.1 for the correction", "known_error": "Twenty-four acceptors' levels were 0.26 eV from measured ones on average, and mostly too deep, and localised holes were up to 0.8 eV too deep; formation energies were 0.5 eV off for Schottky and Frenkel pairs, nearly all in halides, and a like calculation of neutral oxygen vacancies was 0.8 eV off."}, "notes": ["Charges from +1 to −1 were calculated, in a supercell of 96 atoms whose images lie 11.0 Å apart. There, at one mean-value k-point, away from Γ, VASP relaxed seven defect structures with PBEsol, and then, with r²SCAN, the best at each charge that the defect held. A relaxation stops, often at its first step in the second functional, once it is predicted to gain under 4 meV more in the first or 8 meV in the second, and that gain is counted. One that runs out of steps may have up to 50 meV left. The size correction (after Kumagai and Oba) uses a static permittivity of 5.9 to 9.6 by axis.", "Only the nearest neighbours are listed, so longer bonds may be left out. In such a compound of Cr, HSE06's gap may be too wide as well as too narrow, and the levels' depths err with it. The edges' error also passes into the formation energies of charged states, and of those with a shallow or localised carrier.", "The remaining notes are on the crystal's structure and ground state.", "In a chromate or an alkali metal's vanadate, the gap in r²SCAN can be too wide, as four were by 15 to 23% in our tests."], "caution": "Some of these results are doubtful; see the notes after them.", "values": {"host_band_gap_eV": 3.78, "stable_charges": [0, -1], "further_charges_may_be_stable": true, "transition_levels": [{"charges": "0/-1", "above_valence_band_eV": 1.99, "below_conduction_band_eV": 1.8, "kind": "hole localised at the defect"}], "formation_energy_with_fermi_level_at_valence_band_top_eV": {"0": 1.63, "-1": 3.62}, "formation_energy_with_fermi_level_in_mid_gap_eV": 1.63, "growth_for_these_energies": {"chemical_potentials_from_elements_at_0_K_eV": {"P": -7.2, "Cr": -4.79}, "in_equilibrium_with": ["solid MgO from the Materials Project", "solid MgCr₂O₄ from the Materials Project", "solid Mg₃(PO₄)₂ from the Materials Project"]}, "unpaired_electrons": {"0": 1, "-1": 0}, "capture_of_a_carrier": {"charge_before": 0, "captures": "electron", "zero_phonon_line_eV": 1.8, "relaxation_energy_eV": 0.76, "mean_phonon_energy_meV": 80, "huang_rhys_factor": 9.5, "classical_barrier_to_nonradiative_capture_eV": 0.35, "emission_peak_if_radiative_eV": 1.03, "emission_width_at_300_K_eV": 0.61}}, "structure": {"cell": {"a": 5.485, "b": 8.314, "c": 6.345}, "sites": [["Mg", "4a", 0, 0, 0], ["Cr", "4c", 0, 0.3587, 0.25], ["O", "8f", 0, 0.2467, 0.0438], ["O", "8g", 0.2479, 0.973, 0.25]], "relaxed_in": "r²SCAN", "starting_structure": "a calculated one from the Materials Project"}, "ground_state": {"method": "r²SCAN", "program": "our DFT code", "energy_above_hull_meV_per_atom": 0, "magnetic_order": "none"}, "notes_on_the_results": {"notes": ["Aligned by the mean electrostatic potential, HSE06's valence-band top lies 0.67 eV below r²SCAN's, and its conduction-band bottom 0.46 eV above r²SCAN's, whose gap is 2.65 eV with the supercell's settings. Unless it is said below, a deep level stays put while those edges move, so its depth changes by that edge's shift.", "At the level (0/−1) the hole is localised on a single O (one with 1 Mg and 1 P neighbours). Its energy is taken from the orbital that it empties, in the distorted cell with that orbital filled, since r²SCAN would spread it out, and moves with the valence-band top from r²SCAN to HSE06. It isn't known whether the defect can turn positive, since no starting structure put a second hole into the first one's distortion.", "At a charge of −1, it has 4 O at 1.52 to 1.58 Å, where Cr had 4 O at 1.61 to 1.68 Å. At a charge of 0 the defect has the localised hole. 70% of its orbital is on one O, with 22% in all on two more O nearby. The first O's bond to P, of 1.52 Å, lengthens by 0.06 Å, and its bond to Mg, of 1.97 Å, lengthens by 0.16 Å.", "By these energies the crystal can't form from O₂ at 1000 K and 1 bar (−1.10 eV for O), so the growth that needs the least of that gas is taken, whether or not it is the best.", "At a charge of 0 the defect can capture an electron from the conduction-band bottom, which frees 1.80 eV. The atoms then move, by 1.3 amu^½ Å in mass-weighted distance, and give 0.76 eV to phonons, so the emission peaks at 1.03 eV. Of that relaxation, 0.26 eV is the correction for the cell's size, mostly for the ions' polarisation beyond it. The motion and its forces are only those within the cell. By the forces that set off that motion, the phonons' mean energy is 80 meV, and so the Huang–Rhys factor is 9.5. That makes the band 0.58 eV wide at half its height in the cold, and 0.61 eV at 300 K. The two states' parabolas cross 0.35 eV up, which is the classical barrier to capture without light. Any error in HSE06's gap passes into these energies. Stiff modes rule the phonons' mean energy, so the Huang–Rhys factor is a lower bound. The electron is taken from its band's edge, though by this method it first traps itself in this crystal, by 0.43 eV, which would lower the zero-phonon line by as much. In our tests in GaN, this method's emission peaks were 0.15 to 0.9 eV too low.", "These further numbers aren't settled. A state at a charge of +1 isn't counted, since this method can't put a further, loosely held hole on the same footing as the trapped first one. If it is counted, then by r²SCAN's own states, at +1, 0 and −1, without the trapped one, (+1/0) lies 0.53 eV above the valence-band top.", "By this method a hole also traps itself in the perfect crystal, by perhaps 0.25 eV, so no more than the rest of its depth binds it to the defect.", "With the Fermi level less than 0.17 eV below the conduction-band bottom its energy is below zero, so it would form until it had pushed the Fermi level back."]}, "run_times": {"this_property": ["Our DFT code, r²SCAN single point (12 atoms, 60 k-points): 5 s on 4 vCPUs (AMD EPYC).", "Our DFT code, HSE06 single point with band energies (12 atoms, 84 k-points, bands at 1 k-point): 33 s on 16 vCPUs (AMD EPYC).", "Our DFT code, r²SCAN single point with band energies (12 atoms, 180 k-points, bands at 4 k-points): 7 s on 4 vCPUs (AMD EPYC).", "Our DFT code, r²SCAN DFPT Γ-point phonons, permittivity and Born charges with their ground state (12 atoms, 128 k-points, further k-points of its own for the field's response): 27 s on 16 vCPUs (AMD EPYC).", "pydefect, finite-size charge corrections, 12 runs: 2 to 3 s each on 4 vCPUs, summing to 27 s.", "Its runs, timed or not, include those on the perfect crystal, and any on an element, but not those behind its hull of competing phases."]}}